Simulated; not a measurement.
{"formula": "CsHg2InBr4", "space_group": "P1", "property": "effective masses", "method": {"name": "r²SCAN+rVV10 without spin–orbit coupling or phonons, as the bare bands' conductivity masses, averaged over each edge's carriers at 300 K", "program": "The DFT code and BoltzTraP2 26.3.1", "known_error": "In our tests against HSE06 with spin–orbit coupling, r²SCAN's mean masses were 8% off for the electrons of 12 semiconductors and 13% off for the holes of nine, which were mostly too light."}, "notes": ["A carrier's mass is the harmonic mean over directions.", "The distance to the next band is the least at one k-point, among the states within 0.1 eV of the edge.", "Spin–orbit coupling on its heavy atoms can change the masses markedly.", "Coordinates of k are in the reciprocal axes of the conventional cell.", "The remaining notes are on the crystal's structure and ground state.", "The gap of a halide in r²SCAN+rVV10 is typically 25 to 35% too narrow, by our tests."], "caution": "The crystal's structure or ground state is in some doubt; see the notes after the results.", "structure": {"cell": {"a": 6.521, "b": 6.862, "c": 6.746, "alpha": 100.23, "beta": 101.44, "gamma": 98.31}, "sites": [["Cs", "1a", 0, 0, 0], ["Hg", "1a", 0.1536, 0.5959, 0.3234], ["Hg", "1a", 0.6861, 0.813, 0.4181], ["In", "1a", 0.5246, 0.3914, 0.8258], ["Br", "1a", 0.2533, 0.1221, 0.5621], ["Br", "1a", 0.436, 0.7394, 0.8695], ["Br", "1a", 0.5658, 0.2735, 0.1635], ["Br", "1a", 0.8828, 0.4302, 0.7374]], "relaxed_in": "r²SCAN+rVV10", "starting_structure": "a calculated one from the Alexandria database"}, "values": {"electron_mass_mₑ": 1.5, "electron_masses_by_direction_mₑ": {"at 21° from [011]": 1.1, "at 3° from the normal to the bc plane": 1.4, "at 19° from c": 2.8}, "electron_density_of_states_mass_mₑ": 2.4, "effective_density_of_conduction_states_at_300_K_per_cm3": 9.4e+19, "conduction_bottom_at": "near k = (0.19, 0.28, 0)", "distance_to_the_next_conduction_band_eV": 0.93, "hole_mass_mₑ": 1.9, "hole_masses_by_direction_mₑ": {"at 10° from the normal to the bc plane": 0.84, "at 14° from the normal to the ab plane": 3.0, "at 12° from b": 12}, "hole_density_of_states_mass_mₑ": 2.4, "effective_density_of_valence_states_at_300_K_per_cm3": 9.1e+19, "valence_top_at": "Γ", "distance_to_the_next_valence_band_eV": 0.75}, "ground_state": {"method": "r²SCAN+rVV10", "program": "dft", "energy_above_hull_meV_per_atom": 109, "magnetic_order": "none"}, "notes_on_the_results": {"notes": ["The remaining notes are on the crystal's structure and ground state.", "The crystal's relaxation moved far from the starting structure."]}, "run_times": {"this_property": ["r²SCAN+rVV10 single point with band energies, 5 runs (8 atoms, 36 k-points): from 7 s (bands at 267 k-points) to 37 s (bands at 320 k-points) on 16 vCPUs, summing to 2.0 min.", "r²SCAN+rVV10 single point with band energies (8 atoms, 36 k-points, bands at 1 k-point): 12 s on 4 vCPUs (Intel Xeon).", "BoltzTraP2, band interpolation and Boltzmann transport (8 atoms, 2 bands, 628 irreducible k-points): 7 s on 4 vCPUs (AMD EPYC).", "Together these used 33 vCPU-minutes."]}}